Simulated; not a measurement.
{"material": "amorphous SiO₂/largely crystalline HfO₂ with an oxide layer of 75% Sn and 25% Lu", "family": "dipole layers between amorphous silica and largely crystalline hafnia", "design": {"dopant": "Lu", "codopant": "Sn", "share": 75}, "added_cations_1e14_per_cm2": {"Lu": 1.81, "Sn": 5.44}, "method": "Learned potentials made this structure. NEP89 quenched the two films, and PET-MAD relaxed them, and then, with every mass set to 25 u, melted the middle of the stack at 5000 K, held it at 3200 K for 4.5 ps, cooled it to 1400 K in 9 ps and then to 100 K, and relaxed it. r²SCAN at 500 eV (PAW, Γ point, dipole correction) then relaxed it for up to 12 steps, towards 0.12 eV/Å. Atoms tagged 0 stayed where the potentials put them, and those tagged 2 moved as one body. The undoped stacks' and crystalline oxides' values were calculated beforehand in the DFT code, with the same PAW files. A threshold shift is the vacuum step of a blank, which is the same stack with a layer of HfO₂, less this stack's.", "check_against_measurements": "This method missed its check: for six elements, differences between mean shifts were 0.32 V off, where 0.25 was allowed and predicting no change gives 0.44. That supports a large change's direction, and not its size. The other quantities are unchecked. No measured shift was compared for Lu. No measured shift was compared for Sn.", "limits": "There is no silicon channel, gate metal or fixed charge, and the layer was put at the interface by hand. The potentials have no explicit long-range electrostatics. PET-MAD's energies favour large dipoles more than r²SCAN's do, so it probably exaggerates differences between layers. The slab's free faces can set its gap. The melt's height is fixed by an assumed volume for each oxide, which the added thickness mostly repeats.", "note": "This is one small glass. Its step scatters from glass to glass by 0.6 to 1.2 V, depending on the layer, so only the mean of many is a prediction. A state's shares are as the DFT code divides it among the atoms, and another division would give other shares.", "zero_of_the_shifts": "The blank only adds HfO₂ to HfO₂, which should shift nothing, yet its vacuum step lies 0.26 ± 0.05 V from that of the stack with no layer, for an unknown cause. So the zero of these shifts is unsure by about that much, and those from the blank were mostly more negative than the measured ones. This layer's mean shift is negative from the blank and positive from the stack with no layer, so the calculation doesn't show which way it moves a threshold.", "threshold_shift_of_all_cells_V": {"mean": -0.09, "standard_error": 0.071, "cells": 122, "mean_from_the_stack_with_no_layer": 0.162}, "r2SCAN": {"vacuum_step_hafnia_less_silica_eV": -2.216, "slab_gap_eV": 3.1, "highest_filled_state_shares": {"O": 0.91, "Si": 0.01, "Hf": 0.01, "Sn": 0.01, "Lu": 0.06}, "lowest_empty_state_shares": {"O": 0.57, "Si": 0.02, "Hf": 0.02, "Sn": 0.38, "Lu": 0.01}, "threshold_shift_V": 0.425, "largest_force_left_eV_per_angstrom": 0.106, "dopants": {"Lu": {"effective_coordination_number": 5.46, "oxygen_bond_angstrom": 2.206, "share_of_its_oxygens_on_Si": 0.18, "share_of_its_oxygens_on_Hf": 0.64}, "Sn": {"effective_coordination_number": 4.72, "oxygen_bond_angstrom": 2.021, "share_of_its_oxygens_on_Si": 0.45, "share_of_its_oxygens_on_Hf": 0.36}}, "Si_O_Si_bridges": 42, "oxygens_on_one_Si": 12, "O_O_bonds": 0}, "structure_from_the_learned_potentials": {"cell_angstrom": [10.5, 10.5, 29.0], "elements": "O O Si O Si O Si O O O O Si O Si O O Si O O O O O O Si O O O O Si O O O Si Si Si O O Si O O Si O Si O O Si Si O O Si O Si Si O Si Si O O O O O O O O O O O Si O O Si Si Hf O O Hf O Hf Hf O O O O O O Hf O Hf O O O O O Hf Hf O Hf Hf O O Hf Hf O O Hf Hf Hf O O Hf O Hf O O O O O O Hf Hf O O O Hf O Hf O O O O O O O O O O O O Hf O O O Hf Hf Sn Sn Sn O O O Sn O O O O O Lu O O Sn O O O Sn O Lu O", "tags": "11100011000100101010111111001111011110100100110001010000101110011011010122222211221222221121222212211121121121211122221212121121112111112112112111111111111111111111111", "positions_angstrom": [[6.589, 2.959, 10.288], [4.804, 4.798, 9.431], [1.179, 7.538, 11.181], [10.055, 2.446, 8.841], [4.059, 4.326, 5.891], [10.076, 6.903, 7.682], [2.584, 10.488, 15.975], [7.521, 1.492, 12.236], [9.13, 8.247, 5.804], [6.52, 6.773, 7.645], [8.006, 0.011, 5.736], [4.968, 9.239, 10.692], [5.602, 4.932, 5.825], [1.937, 6.441, 5.583], [1.406, 7.559, 9.582], [5.473, 0.71, 6.473], [6.865, 5.628, 11.829], [7.048, 4.171, 7.877], [6.299, 10.155, 10.948], [9.766, 10.467, 7.589], [8.786, 0.534, 10.081], [5.44, 8.098, 9.622], [3.918, 10.299, 9.978], [3.236, 1.119, 9.372], [4.008, 2.528, 9.615], [7.712, 6.931, 12.256], [3.003, 5.303, 5.045], [2.064, 6.485, 7.208], [7.789, 0.166, 11.301], [5.339, 5.761, 12.248], [1.895, 3.911, 9.251], [4.373, 8.544, 12.014], [3.913, 1.186, 6.317], [8.622, 7.877, 11.286], [6.368, 4.302, 9.391], [3.938, 2.383, 14.859], [1.636, 4.246, 16.313], [9.46, 9.825, 6.099], [7.104, 5.488, 10.219], [7.665, 1.368, 7.93], [1.809, 9.397, 5.84], [8.07, 7.962, 9.739], [6.841, 5.403, 6.822], [6.835, 9.361, 7.849], [7.45, 4.186, 12.422], [0.878, 2.722, 9.774], [6.793, 7.977, 8.704], [0.389, 10.054, 5.315], [3.007, 0.001, 5.608], [3.78, 3.118, 13.417], [3.948, 2.685, 5.598], [3.513, 3.94, 8.907], [1.074, 7.456, 8.043], [0.328, 6.162, 5.278], [9.141, 1.09, 8.605], [9.542, 6.713, 6.156], [2.332, 7.093, 14.294], [3.537, 4.511, 7.371], [2.503, 2.472, 12.634], [5.144, 2.843, 12.57], [10.087, 7.212, 11.364], [3.166, 1.264, 7.763], [1.465, 8.93, 7.403], [0.35, 3.116, 11.245], [9.977, 6.021, 14.579], [2.218, 7.992, 5.078], [0.181, 1.179, 13.022], [6.643, 2.829, 11.919], [8.254, 5.712, 6.042], [1.702, 1.31, 9.875], [6.946, 0.243, 6.979], [0.868, 2.594, 12.696], [9.915, 8.798, 23.518], [2.911, 2.3, 21.949], [8.16, 4.704, 23.945], [8.164, 0.89, 22.43], [9.909, 2.302, 21.946], [4.662, 0.89, 22.433], [4.565, 5.076, 18.794], [8.176, 3.612, 20.029], [2.911, 7.548, 21.933], [1.163, 9.942, 23.95], [8.126, 8.91, 20.124], [8.166, 9.946, 23.951], [9.913, 5.021, 22.13], [6.414, 8.799, 23.522], [6.412, 10.275, 22.14], [1.164, 6.136, 22.413], [7.939, 6.374, 16.382], [6.428, 4.247, 18.434], [4.66, 9.946, 23.955], [1.095, 8.974, 19.789], [9.918, 7.548, 21.93], [2.913, 3.554, 23.531], [6.412, 3.557, 23.526], [8.161, 2.26, 23.902], [3.147, 2.213, 19.789], [9.911, 3.555, 23.528], [9.914, 10.275, 22.134], [4.82, 7.153, 14.974], [4.896, 0.06, 18.315], [8.425, 4.919, 18.455], [4.664, 2.258, 23.906], [4.68, 3.633, 20.243], [6.335, 7.782, 19.66], [1.163, 0.889, 22.428], [9.837, 2.439, 19.878], [1.176, 6.423, 20.204], [1.163, 7.5, 23.888], [9.819, 7.744, 19.786], [1.163, 4.698, 23.946], [1.237, 5.421, 18.125], [1.182, 6.66, 16.475], [4.559, 8.915, 19.644], [6.413, 5.022, 22.125], [8.166, 7.506, 23.884], [6.408, 2.301, 21.946], [2.915, 5.019, 22.132], [2.836, 7.882, 19.931], [8.164, 6.139, 22.411], [2.981, 6.717, 18.289], [4.664, 4.703, 23.946], [8.07, 6.399, 20.081], [2.912, 8.797, 23.521], [1.154, 1.476, 20.206], [8.143, 10.366, 18.718], [1.158, 2.255, 23.903], [4.646, 6.452, 20.325], [1.967, 1.342, 16.635], [6.659, 1.227, 18.282], [6.415, 7.552, 21.932], [2.193, 6.44, 11.786], [8.98, 3.886, 16.823], [2.886, 0.282, 18.918], [4.054, 9.962, 16.518], [9.876, 6.46, 18.229], [4.666, 7.505, 23.884], [5.76, 6.68, 18.011], [6.401, 2.61, 19.783], [2.913, 10.273, 22.137], [9.688, 9.092, 18.057], [4.851, 1.088, 20.29], [4.663, 6.138, 22.411], [0.976, 10.467, 18.38], [0.704, 9.852, 13.435], [8.604, 4.728, 15.113], [1.398, 5.297, 14.551], [6.675, 4.484, 14.897], [10.015, 9.053, 14.697], [1.387, 9.014, 11.825], [3.23, 3.066, 16.547], [8.174, 1.115, 20.344], [9.803, 1.146, 18.317], [2.428, 10.154, 14.427], [8.588, 9.382, 11.958], [0.398, 3.693, 13.813], [9.824, 7.692, 16.204], [1.646, 9.347, 16.794], [2.652, 3.985, 18.738], [3.847, 6.82, 12.932], [4.297, 2.145, 17.969], [4.312, 4.861, 16.717], [10.402, 4.105, 18.99], [5.956, 5.948, 16.046], [3.3, 4.69, 13.733], [3.089, 7.677, 16.227], [6.543, 9.226, 18.15]]}, "structure_after_r2SCAN": {"cell_angstrom": [10.5, 10.5, 29.0], "elements": "O O Si O Si O Si O O O O Si O Si O O Si O O O O O O Si O O O O Si O O O Si Si Si O O Si O O Si O Si O O Si Si O O Si O Si Si O Si Si O O O O O O O O O O O Si O O Si Si Hf O O Hf O Hf Hf O O O O O O Hf O Hf O O O O O Hf Hf O Hf Hf O O Hf Hf O O Hf Hf Hf O O Hf O Hf O O O O O O Hf Hf O O O Hf O Hf O O O O O O O O O O O O Hf O O O Hf Hf Sn Sn Sn O O O Sn O O O O O Lu O O Sn O O O Sn O Lu O", "tags": "11100011000100101010111111001111011110100100110001010000101110011011010122222211221222221121222212211121121121211122221212121121112111112112112111111111111111111111111", "positions_angstrom": [[6.608, 2.941, 10.206], [4.817, 4.824, 9.436], [1.23, 7.649, 11.187], [10.055, 2.446, 8.841], [4.059, 4.326, 5.891], [10.076, 6.903, 7.682], [3.007, 10.896, 15.785], [7.505, 1.485, 12.209], [9.13, 8.247, 5.804], [6.52, 6.773, 7.645], [8.006, 0.011, 5.736], [4.997, 9.329, 10.592], [5.602, 4.932, 5.825], [1.937, 6.441, 5.583], [1.461, 7.531, 9.589], [5.473, 0.71, 6.473], [6.965, 5.612, 11.776], [7.048, 4.171, 7.877], [6.31, 10.27, 10.752], [9.766, 10.467, 7.589], [8.849, 0.527, 10.09], [5.427, 8.114, 9.6], [3.873, 10.324, 9.941], [3.212, 1.164, 9.365], [4.003, 2.559, 9.61], [7.834, 6.879, 12.249], [3.003, 5.303, 5.045], [2.064, 6.485, 7.208], [7.784, 0.184, 11.254], [5.43, 5.814, 12.146], [1.903, 3.958, 9.248], [4.482, 8.709, 11.985], [3.913, 1.186, 6.317], [8.642, 7.916, 11.284], [6.377, 4.313, 9.368], [4.136, 2.613, 14.772], [1.994, 4.663, 16.127], [9.46, 9.825, 6.099], [7.157, 5.491, 10.163], [7.665, 1.368, 7.93], [1.809, 9.397, 5.84], [8.064, 7.966, 9.748], [6.841, 5.403, 6.822], [6.835, 9.361, 7.849], [7.502, 4.152, 12.311], [0.863, 2.786, 9.764], [6.793, 7.977, 8.704], [0.389, 10.054, 5.315], [3.007, 0.001, 5.608], [3.87, 3.29, 13.322], [3.948, 2.685, 5.598], [3.522, 3.972, 8.908], [1.074, 7.456, 8.043], [0.328, 6.162, 5.278], [9.141, 1.09, 8.605], [9.542, 6.713, 6.156], [2.689, 7.376, 14.272], [3.537, 4.511, 7.371], [2.492, 2.748, 12.649], [5.159, 2.906, 12.431], [10.144, 7.36, 11.374], [3.166, 1.264, 7.763], [1.465, 8.93, 7.403], [0.331, 3.271, 11.219], [10.338, 6.372, 14.507], [2.218, 7.992, 5.078], [0.252, 1.387, 13.056], [6.672, 2.827, 11.828], [8.254, 5.712, 6.042], [1.699, 1.384, 9.921], [6.946, 0.243, 6.979], [0.858, 2.82, 12.681], [10.372, 9.164, 23.342], [3.369, 2.667, 21.774], [8.618, 5.071, 23.769], [8.621, 1.256, 22.254], [10.367, 2.669, 21.771], [5.12, 1.256, 22.257], [4.994, 5.432, 18.63], [8.614, 3.953, 19.847], [3.369, 7.914, 21.757], [1.621, 10.308, 23.774], [8.569, 9.279, 19.946], [8.624, 10.313, 23.775], [10.371, 5.387, 21.954], [6.871, 9.165, 23.346], [6.869, 10.641, 21.965], [1.622, 6.502, 22.237], [8.355, 6.594, 16.335], [6.846, 4.606, 18.284], [5.117, 10.312, 23.78], [1.544, 9.325, 19.621], [10.376, 7.915, 21.754], [3.371, 3.92, 23.355], [6.87, 3.923, 23.35], [8.618, 2.627, 23.726], [3.585, 2.543, 19.613], [10.369, 3.921, 23.353], [10.372, 10.641, 21.958], [5.209, 7.412, 14.807], [5.337, 0.42, 18.114], [8.846, 5.267, 18.277], [5.122, 2.625, 23.73], [5.092, 3.985, 20.064], [6.783, 8.13, 19.472], [1.621, 1.256, 22.253], [10.28, 2.794, 19.695], [1.636, 6.783, 20.038], [1.62, 7.866, 23.713], [10.258, 8.124, 19.63], [1.621, 5.065, 23.77], [1.65, 5.818, 18.01], [1.569, 7.115, 16.466], [5.02, 9.276, 19.47], [6.871, 5.388, 21.949], [8.623, 7.872, 23.708], [6.866, 2.667, 21.77], [3.372, 5.385, 21.956], [3.3, 8.272, 19.768], [8.621, 6.505, 22.235], [3.449, 7.055, 18.158], [5.122, 5.069, 23.771], [8.488, 6.757, 19.934], [3.37, 9.163, 23.345], [1.604, 1.839, 20.022], [8.582, 10.734, 18.535], [1.616, 2.622, 23.727], [5.112, 6.814, 20.162], [2.334, 1.696, 16.536], [7.091, 1.597, 18.116], [6.872, 7.918, 21.756], [2.195, 6.565, 11.938], [9.377, 4.131, 16.704], [3.337, 0.588, 18.769], [4.492, 10.376, 16.302], [10.268, 6.803, 18.122], [5.124, 7.872, 23.708], [6.165, 7.046, 17.823], [6.832, 2.974, 19.616], [3.37, 10.64, 21.961], [10.148, 9.443, 17.904], [5.297, 1.448, 20.112], [5.121, 6.504, 22.236], [1.417, 10.82, 18.184], [1.009, 10.119, 13.362], [9.087, 4.896, 14.949], [1.678, 5.611, 14.327], [7.149, 4.844, 14.694], [10.325, 9.376, 14.644], [1.488, 9.161, 11.743], [3.569, 3.456, 16.446], [8.623, 1.464, 20.17], [10.242, 1.497, 18.144], [2.746, 10.584, 14.236], [8.48, 9.393, 11.973], [0.386, 3.983, 13.778], [10.152, 7.976, 16.111], [2.122, 9.723, 16.613], [3.072, 4.311, 18.518], [4.086, 6.996, 12.873], [4.705, 2.477, 17.786], [4.756, 5.164, 16.548], [10.841, 4.459, 18.824], [6.397, 6.254, 15.877], [3.484, 4.884, 13.628], [3.517, 8.015, 16.129], [6.992, 9.579, 17.966]]}, "run_times": ["melt and quench of 2 cells with the learned potential PET-MAD, 64 runs (167 atoms): 2,305 to 6,877 s each on 4 vCPUs (AMD EPYC, Intel Xeon).", "r²SCAN relaxation, 128 runs (167 atoms): 154 to 1,148 s each on 16 vCPUs (AMD EPYC, Intel Xeon).", "HSE06 single point, 4 runs (167 atoms): 559 to 958 s each on 16 vCPUs (AMD EPYC, Intel Xeon)."]}